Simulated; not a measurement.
{"formula": "Ti3AlC", "space_group": "Pm-3m", "property": "core-level shift in X-ray photoemission", "of": {"line": "C 1s", "reference": "graphite, in space group 194"}, "method": {"name": "r²SCAN without spin–orbit coupling, with a core electron lifted to the Fermi level on one atom in a supercell of 40 atoms, and the valence electrons relaxed (ΔSCF). Our own script subtracts the reference crystal's result", "program": "VASP 6.6.1", "known_error": "In our tests on 43 lines of metals it missed the measured shifts by 0.3 eV on average, and Pd's and Pt's in intermetallics were about 0.6 too high."}, "notes": ["A positive shift is a higher binding energy than the reference's. The initial-state part is from the level's depth in the ground state, and the screening part is positive where the hole is screened less well than in the reference. Satellites, vibrations and surfaces are left out.", "The level's depth is from the crystal's own cell, and the screening part from two runs of the supercell with the same settings, with the hole and without. There the hole's atom is a species of its own, and the others may have softer PAW files.", "The reference was calculated at its measured structure."], "values": {"binding_energy_from_the_fermi_level_eV": 281.96, "binding_energy_shift_eV": -2.44, "initial_state_part_eV": -1.22, "screening_part_eV": -1.22, "counted_from": "the Fermi level", "reference_counted_from": "the Fermi level"}, "structure": {"cell": {"a": 4.167}, "sites": [["Ti", "3c", 0, 0.5, 0.5], ["Al", "1a", 0, 0, 0], ["C", "1b", 0.5, 0.5, 0.5]], "relaxed_in": "r²SCAN", "starting_structure": "a calculated one from the Materials Project"}, "ground_state": {"method": "r²SCAN", "program": "our DFT code", "energy_above_hull_meV_per_atom": 0, "magnetic_order": "none"}, "run_times": {"this_property": ["VASP, r²SCAN ground state with its core levels, 2 runs: 22 s (5 atoms, 1,372 k-points) and 23 s (4 atoms, 7,290 k-points) on 16 vCPUs (AMD EPYC).", "VASP, r²SCAN ΔSCF core-level binding energy from a ground state and a core-hole run, 2 runs: 5.2 min (40 atoms, 54 k-points) and 6.3 min (96 atoms, 48 k-points) on 16 vCPUs.", "Together these used 3.3 vCPU-hours.", "Its runs, timed or not, include those on its reference."]}}